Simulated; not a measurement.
{"series": "Ions by the loss of F from MoFClₙ, in the gas", "what_changes": "the number of Cl ligands, n", "about": "These values are gathered from the members' own records, and the series may have further members that aren't given here. A pair of members is compared in the methods that have both. The methods disagree on it if two put it in opposite orders, each by more than any stated margin, and it's otherwise too close to tell if one is within that margin. Signs are counted likewise. A percentage is null where the mean size is within the margin. Agreement between methods doesn't show that they're right.", "quantities": [{"quantity": "the threshold at 0 K of dissociative attachment, with the electron on what is lost, in eV", "methods_and_checks": ["A threshold is the least energy that an electron has to bring for the parts at rest, with no barrier or resonance calculated, and a negative one means that the step gives out energy. Single points in PySCF, in a triple-zeta basis with diffuse functions (quadruple zeta for CCSD(T)), on ωB97X-D3(BJ) structures, with a shared spin–orbit shift and, unless the value is vertical, zero-point energy. A member may never have been made. Each ion has the lowest form that any start reached. Other isomers weren't searched for, and may lie lower. Thresholds of attachment aren't checked against measurements."], "members": [{"member": "e⁻ + MoF → Mo + F⁻", "ωB97M-V": 1.52, "PBE0-D3(BJ)": 1.45, "r²SCAN-D4": 1.54, "B2GP-PLYP-D3(BJ)": 1.48, "CCSD(T)": 1.42}, {"member": "e⁻ + MoFCl → MoCl + F⁻", "ωB97M-V": 1.77, "PBE0-D3(BJ)": 1.74, "r²SCAN-D4": 1.84, "B2GP-PLYP-D3(BJ)": 1.75, "CCSD(T)": 1.76}, {"member": "e⁻ + MoFCl2 → MoCl2 + F⁻", "ωB97M-V": 1.88, "PBE0-D3(BJ)": 1.89, "r²SCAN-D4": 2.01, "B2GP-PLYP-D3(BJ)": 1.87, "CCSD(T)": 1.86}, {"member": "e⁻ + MoFCl3 → MoCl3 + F⁻", "ωB97M-V": 1.24, "PBE0-D3(BJ)": 1.34, "r²SCAN-D4": 1.58, "B2GP-PLYP-D3(BJ)": 1.3, "CCSD(T)": 1.24}, {"member": "e⁻ + MoFCl4 → MoCl4 + F⁻", "ωB97M-V": -0.13, "PBE0-D3(BJ)": 0.01, "r²SCAN-D4": 0.29, "B2GP-PLYP-D3(BJ)": 0.02, "CCSD(T)": -0.02}, {"member": "e⁻ + MoFCl5 → MoCl5 + F⁻", "note": "CCSD(T) is unsure, since its triples move it by 0.61 eV for this value.", "ωB97M-V": -0.83, "PBE0-D3(BJ)": -0.51, "r²SCAN-D4": -0.03, "B2GP-PLYP-D3(BJ)": -0.36, "CCSD(T)": -0.54}], "agreement": {"margin": 0.05, "all methods": {"on_each_member's_sign": {"agree": 4, "disagree": 1, "too_close_to_tell": 1}, "on_each_pair's_order": {"agree": 14, "disagree": 0, "too_close_to_tell": 1}}, "PBE0-D3(BJ) against ωB97M-V": {"on_each_member's_sign": {"agree": 5, "disagree": 0, "too_close_to_tell": 1}, "on_each_pair's_order": {"agree": 15, "disagree": 0}, "mean_difference": 0.0783, "mean_absolute_difference_as_percent_of_the_mean_size": 9.1, "mean_absolute_difference_in_changes_between_members_as_percent_of_their_mean_size": 13.1}, "r²SCAN-D4 against ωB97M-V": {"on_each_member's_sign": {"agree": 4, "disagree": 1, "too_close_to_tell": 1}, "on_each_pair's_order": {"agree": 14, "disagree": 0, "too_close_to_tell": 1}, "mean_difference": 0.297, "mean_absolute_difference_as_percent_of_the_mean_size": 24.2, "mean_absolute_difference_in_changes_between_members_as_percent_of_their_mean_size": 26.4}, "B2GP-PLYP-D3(BJ) against ωB97M-V": {"on_each_member's_sign": {"agree": 5, "disagree": 0, "too_close_to_tell": 1}, "on_each_pair's_order": {"agree": 15, "disagree": 0}, "mean_difference": 0.102, "mean_absolute_difference_as_percent_of_the_mean_size": 10.2, "mean_absolute_difference_in_changes_between_members_as_percent_of_their_mean_size": 16.0}, "CCSD(T) against ωB97M-V": {"on_each_member's_sign": {"agree": 5, "disagree": 0, "too_close_to_tell": 1}, "on_each_pair's_order": {"agree": 15, "disagree": 0}, "mean_difference": 0.045, "mean_absolute_difference_as_percent_of_the_mean_size": 7.2, "mean_absolute_difference_in_changes_between_members_as_percent_of_their_mean_size": 12.0}}}, {"quantity": "the threshold at 0 K of dissociative ionisation, in eV", "methods_and_checks": ["A threshold is the least energy that an electron has to bring for the parts at rest, with no barrier or resonance calculated, and a negative one means that the step gives out energy. Single points in PySCF, in a triple-zeta basis with diffuse functions (quadruple zeta for CCSD(T)), on ωB97X-D3(BJ) structures, with a shared spin–orbit shift and, unless the value is vertical, zero-point energy. A member may never have been made. Each ion has the lowest form that any start reached. Other isomers weren't searched for, and may lie lower. The check that follows covers only the members that are marked as within it. On 16 measured thresholds of dissociative ionisation (of halomethanes, three hydrides and three carbonyls), ωB97M-V is off by a mean of 0.25 eV (2.1%), which passes the limit of 3% that was set beforehand, as do its trends."], "members": [{"member": "e⁻ + MoF → Mo⁺ + F + 2 e⁻", "ωB97M-V": 11.77, "PBE0-D3(BJ)": 11.86, "r²SCAN-D4": 12.3, "B2GP-PLYP-D3(BJ)": 11.81, "CCSD(T)": 11.85}, {"member": "e⁻ + MoFCl → MoCl⁺ + F + 2 e⁻", "ωB97M-V": 13.1, "PBE0-D3(BJ)": 13.1, "r²SCAN-D4": 13.43, "B2GP-PLYP-D3(BJ)": 13.13, "CCSD(T)": 13.24}, {"member": "e⁻ + MoFCl2 → MoCl2⁺ + F + 2 e⁻", "ωB97M-V": 13.91, "PBE0-D3(BJ)": 13.75, "r²SCAN-D4": 13.82, "B2GP-PLYP-D3(BJ)": 13.78, "CCSD(T)": 13.83}, {"member": "e⁻ + MoFCl3 → MoCl3⁺ + F + 2 e⁻", "ωB97M-V": 13.68, "PBE0-D3(BJ)": 13.53, "r²SCAN-D4": 13.64, "B2GP-PLYP-D3(BJ)": 13.51, "CCSD(T)": 13.56}, {"member": "e⁻ + MoFCl4 → MoCl4⁺ + F + 2 e⁻", "ωB97M-V": 12.18, "PBE0-D3(BJ)": 12.03, "r²SCAN-D4": 12.2, "B2GP-PLYP-D3(BJ)": 11.98, "CCSD(T)": 12.12}, {"member": "e⁻ + MoFCl5 → MoCl5⁺ + F + 2 e⁻", "ωB97M-V": 11.97, "PBE0-D3(BJ)": 11.88, "r²SCAN-D4": 12.14, "B2GP-PLYP-D3(BJ)": 11.87, "CCSD(T)": 11.97}], "agreement": {"margin": 0.05, "all methods": {"on_each_member's_sign": {"agree": 6, "disagree": 0}, "on_each_pair's_order": {"agree": 13, "disagree": 2}}, "PBE0-D3(BJ) against ωB97M-V": {"on_each_member's_sign": {"agree": 6, "disagree": 0}, "on_each_pair's_order": {"agree": 14, "disagree": 0, "too_close_to_tell": 1}, "mean_difference": -0.0767, "mean_absolute_difference_as_percent_of_the_mean_size": 0.8, "mean_absolute_difference_in_changes_between_members_as_percent_of_their_mean_size": 10.5}, "r²SCAN-D4 against ωB97M-V": {"on_each_member's_sign": {"agree": 6, "disagree": 0}, "on_each_pair's_order": {"agree": 13, "disagree": 2}, "mean_difference": 0.153, "mean_absolute_difference_as_percent_of_the_mean_size": 1.5, "mean_absolute_difference_in_changes_between_members_as_percent_of_their_mean_size": 26.0}, "B2GP-PLYP-D3(BJ) against ωB97M-V": {"on_each_member's_sign": {"agree": 6, "disagree": 0}, "on_each_pair's_order": {"agree": 15, "disagree": 0}, "mean_difference": -0.0883, "mean_absolute_difference_as_percent_of_the_mean_size": 0.9, "mean_absolute_difference_in_changes_between_members_as_percent_of_their_mean_size": 10.9}, "CCSD(T) against ωB97M-V": {"on_each_member's_sign": {"agree": 6, "disagree": 0}, "on_each_pair's_order": {"agree": 15, "disagree": 0}, "mean_difference": -0.00667, "mean_absolute_difference_as_percent_of_the_mean_size": 0.6, "mean_absolute_difference_in_changes_between_members_as_percent_of_their_mean_size": 11.0}}}, {"quantity": "the threshold at 0 K of dissociative attachment, with the electron on what remains, in eV", "methods_and_checks": ["A threshold is the least energy that an electron has to bring for the parts at rest, with no barrier or resonance calculated, and a negative one means that the step gives out energy. Single points in PySCF, in a triple-zeta basis with diffuse functions (quadruple zeta for CCSD(T)), on ωB97X-D3(BJ) structures, with a shared spin–orbit shift and, unless the value is vertical, zero-point energy. A member may never have been made. Each ion has the lowest form that any start reached. Other isomers weren't searched for, and may lie lower. Thresholds of attachment aren't checked against measurements."], "members": [{"member": "e⁻ + MoF → Mo⁻ + F", "ωB97M-V": 4.24, "PBE0-D3(BJ)": 4.32, "r²SCAN-D4": 4.5, "B2GP-PLYP-D3(BJ)": 4.27, "CCSD(T)": 4.07}, {"member": "e⁻ + MoFCl → MoCl⁻ + F", "note": "The quintet of MoCl⁻ lies too close to its septet to be sure of its spin.", "ωB97M-V": 3.98, "PBE0-D3(BJ)": 3.82, "r²SCAN-D4": 3.95, "B2GP-PLYP-D3(BJ)": 4.02, "CCSD(T)": 3.87}, {"member": "e⁻ + MoFCl2 → MoCl2⁻ + F", "ωB97M-V": 2.86, "PBE0-D3(BJ)": 2.74, "r²SCAN-D4": 2.96, "B2GP-PLYP-D3(BJ)": 2.86, "CCSD(T)": 2.76}, {"member": "e⁻ + MoFCl3 → MoCl3⁻ + F", "ωB97M-V": 2.06, "PBE0-D3(BJ)": 2.16, "r²SCAN-D4": 2.56, "B2GP-PLYP-D3(BJ)": 2.26, "CCSD(T)": 2.1}, {"member": "e⁻ + MoFCl4 → MoCl4⁻ + F", "note": "CCSD(T) is unsure, since its triples move it by 0.83 eV for this value.", "ωB97M-V": 0.28, "PBE0-D3(BJ)": 0.54, "r²SCAN-D4": 1.08, "B2GP-PLYP-D3(BJ)": 0.71, "CCSD(T)": 0.49}, {"member": "e⁻ + MoFCl5 → MoCl5⁻ + F", "note": "ωB97M-V is 0.49 eV from CCSD(T) for this value, so the main value is unsure. CCSD(T) is unsure, since its triples move it by 1.24 eV for this value.", "ωB97M-V": -1.89, "PBE0-D3(BJ)": -1.39, "r²SCAN-D4": -0.63, "B2GP-PLYP-D3(BJ)": -0.99, "CCSD(T)": -1.39}], "agreement": {"margin": 0.05, "all methods": {"on_each_member's_sign": {"agree": 6, "disagree": 0}, "on_each_pair's_order": {"agree": 15, "disagree": 0}}, "PBE0-D3(BJ) against ωB97M-V": {"on_each_member's_sign": {"agree": 6, "disagree": 0}, "on_each_pair's_order": {"agree": 15, "disagree": 0}, "mean_difference": 0.11, "mean_absolute_difference_as_percent_of_the_mean_size": 8.0, "mean_absolute_difference_in_changes_between_members_as_percent_of_their_mean_size": 10.5}, "r²SCAN-D4 against ωB97M-V": {"on_each_member's_sign": {"agree": 6, "disagree": 0}, "on_each_pair's_order": {"agree": 15, "disagree": 0}, "mean_difference": 0.482, "mean_absolute_difference_as_percent_of_the_mean_size": 19.3, "mean_absolute_difference_in_changes_between_members_as_percent_of_their_mean_size": 20.7}, "B2GP-PLYP-D3(BJ) against ωB97M-V": {"on_each_member's_sign": {"agree": 6, "disagree": 0}, "on_each_pair's_order": {"agree": 15, "disagree": 0}, "mean_difference": 0.267, "mean_absolute_difference_as_percent_of_the_mean_size": 10.5, "mean_absolute_difference_in_changes_between_members_as_percent_of_their_mean_size": 13.8}, "CCSD(T) against ωB97M-V": {"on_each_member's_sign": {"agree": 6, "disagree": 0}, "on_each_pair's_order": {"agree": 15, "disagree": 0}, "mean_difference": 0.0617, "mean_absolute_difference_as_percent_of_the_mean_size": 7.4, "mean_absolute_difference_in_changes_between_members_as_percent_of_their_mean_size": 10.5}}}]}